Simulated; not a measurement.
{"formula": "Ag3F4", "space_group": "P6_3/m", "property": "relaxed structure and formation energy", "method": {"name": "r²SCAN", "program": "dft", "known_error": "On oxides and halides in our tests, it missed measured formation enthalpies by 0.07 eV per atom and volumes by 1% on average. Its competing phases and elements may have used any of our builds. Put on one zero, their energies agreed within 0.13 meV per atom in nine of ten, but about one magnetic run in fifty ended in another state."}, "notes": ["A learned potential took the relaxation's first steps, and DFT finished it. No distortion of lower symmetry was looked for, except any that an order of spins or orbitals brings, so the crystal may be unstable against one.", "The hull is built from a list of measured and predicted phases of these elements, in the same method. Most of those were relaxed by a learned potential and then loosely by DFT, which in a few left the potential's cell as it was.", "In our tests the cohesive energies of 22 transition metals missed by 0.4 eV per atom on average, and a compound carries its elements' errors in proportion.", "The states at the Fermi level are averaged over about 0.1 eV.", "A label such as F1 counts that element's sites, in the structure's order.", "The formation energy is relative to fcc Ag and F₂ molecules.", "Without a U, r²SCAN can turn an insulating oxide or halide with moments into a metal.", "r²SCAN can give a metal moments that are too large, or that the real one lacks, and can choose the wrong order."], "caution": "Some of these results are doubtful; see the notes after them.", "structure": {"cell": {"a": 7.331, "c": 4.608}, "sites": [["Ag", "6h", 0.0334, 0.3642, 0.25], ["F", "2c", "1/3", "2/3", 0.25], ["F", "6h", 0.3361, 0.2719, 0.25]], "relaxed_in": "r²SCAN", "before_relaxation": {"source": "a calculated one from the Open Quantum Materials Database", "space_group": "P6_3/m", "cell": {"a": 7.279, "c": 4.57}, "sites": [["Ag", "6h", 0.0308, 0.3628, 0.25], ["F", "2c", "1/3", "2/3", 0.25], ["F", "6h", 0.3338, 0.2738, 0.25]]}}, "values": {"formation_energy_eV_per_atom": -1.213, "energy_above_hull_meV_per_atom": 27, "cohesive_energy_eV_per_atom": 2.95, "band_gap_eV": 0.0, "states_at_fermi_level_per_eV_per_atom": 0.31, "unenhanced_sommerfeld_coefficient_mJ_per_K2_per_mol_of_atoms": 0.74, "density_g_per_cm3": 6.19, "volume_Å3_per_atom": 15.32, "magnetic_order": "ferromagnetic", "kind_of_order_is_decided_in_this_method": false, "net_moment_μB_per_formula_unit": 1.0, "dimensions_of_bonding": 3, "is_polar": false, "nearest_neighbours_Å": {"Ag–F": 2.21}, "neighbours": {"Ag": "6 F (4 at 2.21 to 2.33 and 2 at 2.62 to 2.63 Å)", "F1": "3 Ag at 2.21 Å", "F2": "5 Ag (3 at 2.22 to 2.33 and 2 at 2.62 to 2.63 Å)"}, "shortest_distances_of_other_pairs_Å": {"Ag–Ag": 3.24}, "lowest_mixture_of_other_formulas": [{"formula": "Ag5F7", "space_group": "P-1", "share_of_atoms": 0.857, "formation_energy_eV_per_atom": -1.249, "structure_is_from": "Alexandria"}, {"formula": "AgF", "space_group": "P6_3/mmc", "share_of_atoms": 0.143, "formation_energy_eV_per_atom": -1.159, "structure_is_from": "our own calculations"}], "energy_above_that_mixture_meV_per_atom": 23}, "notes_on_the_results": {"notes": ["Through its 6 F, Ag shares edges with 8 Ag, and corners with 6 Ag (Ag–F–Ag 132 to 162°).", "The crystal lies 27 meV per atom above another structure of this formula, one built by analogy with a form of ErAg₅F₈, in space group I-42d. That structure has a formation energy of −1.241 eV per atom and 13.4 Å³ per atom, and is listed with 14 atoms in its primitive cell. On its own mesh of k-points, that structure's gap is 0.4 eV in r²SCAN (a full calculation may find another magnetic order, and a gap that differs by about 1 eV).", "The AgF in the mixture lies 20 meV per atom below a measured form, which is in space group Fm-3m (COD 9008598).", "The relaxed crystal is itself among the listed phases, one from OQMD.", "The magnetic order is undecided, since the lowest states are too close to rank with confidence."]}, "run_times": {"relaxation_and_ground_state": ["The learned potential PET-MAD, first guess at the structure, which DFT may not use (14 atoms): 13 s on 4 vCPUs (AMD EPYC).", "r²SCAN single point, 5 runs (14 atoms): from 8 s (175 k-points, light settings) to 21 s (175 k-points, spin-polarised, light settings) on 4 vCPUs (AMD EPYC), summing to 71 s.", "r²SCAN single point, 11 runs (spin-polarised): from 10 s (14 atoms, 252 k-points, light settings) to 22 s (14 atoms, 175 k-points, light settings) on 16 vCPUs (AMD EPYC), summing to 2.9 min.", "r²SCAN relaxation (14 atoms, 200 k-points, spin-polarised, 5 steps): 13 s on 16 vCPUs (AMD EPYC).", "r²SCAN single point with band energies, 2 runs (14 atoms, 539 k-points, spin-polarised): 17 s (bands at 24 k-points) and 23 s (bands at 136 k-points) on 16 vCPUs (AMD EPYC).", "Together these used 67 vCPU-minutes."]}}